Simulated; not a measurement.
{"material": "amorphous Hf₀.₆La₀.₄O₁.₈ on 4H-SiC", "family": "amorphous insulators on GaN and silicon carbide", "design": {"channel": "4H-SiC", "host": "Hf", "guest": "La", "share": 0.4, "nitrogen": 0}, "what": "one periodic stack of amorphous Hf₀.₆La₀.₄O₁.₈ and 4H-SiC(0001), with two interfaces", "formula": "Hf18La12C120H24O66Si120", "method": "Quenched from the melt with the learned potential PET-MAD, and partly relaxed in r²SCAN with the channel's inner planes held. The barriers use this stack's line-up, HSE06 edges for the channel, and dielectric-dependent PBE0 edges for the vibrating glass. The channel is two mirrored halves, whose backs are capped with hydrogen and face each other across a gap.", "check_against_measurements": {"summary": "Barriers for holes were compared with 18 photoemission values from three groups, mostly of simple oxides on GaN. A change of insulator within one group's values was 0.63 eV off, against 1.03 eV for predicting no change, but among the metal oxides alone it was hardly better than predicting no change. Barriers for electrons failed the same check (1.6 eV off, no better than no change), and oxynitrides, the interface's own dipole and the other properties are unchecked.", "properties": {"barrier for holes": {"bar": "missed, with an error in a change of 0.63 eV, where 0.5 was allowed and predicting no change gives 1.03", "least_change_taken_as_resolved": "0.65 eV"}}, "failed": {"barrier for electrons": "an error in a change of 1.63 eV, against a bar of 0.50 and 1.60 for predicting no change"}}, "known_limit": "Against 12 measured cases on GaN and SiC, ten of this method's conduction edges were within about 0.8 eV, as often high as low. MgO's was about 3 eV too low, and that of an oxide of Al and Ti 1.5 eV too high. So a change in the barrier for electrons between insulators was no better than predicting none.", "caveats": ["By our own rule, a cell is partly crystallised if its cations' strongest Bragg peak is over half a perfect crystal's. Glassy ones have 0.15 to 0.4 of it, and some lie between.", "The hybrid's gaps of these glasses can miss those of real films by about 2 eV either way. Silica's is 9.9 eV against a measured 8.9 (Afanas'ev and Stesmans, 2000), and MgO's barriers on GaN are 2.3 eV for holes and 0.1 for electrons, against a measured 1.2 and 2.8 (Supardan and colleagues, 2019)."], "against_photoemission": "This very pair wasn't compared. In the check's HfO₂ on 4H-SiC, the insulator's conduction edge over the channel's valence edge is 0.23 eV above one group's measured value, and the barrier for holes is 0.57 eV above one group's measured value. This design may miss by another amount.", "quench_ps": 13.8, "partly_crystallised": false, "strongest_bragg_peak_of_the_cations": 0.418, "barriers_ev": {"electrons": 0.191, "holes": 2.503}, "r2scan_gap_at_one_k_point_ev": 2.699, "largest_force_left_ev_angstrom": 0.094, "structure_from_learned_potential": {"lattice_angstrom": [[9.228, 5.328, 0.0], [-9.228, 5.328, 0.0], [0.0, 0.0, 43.345]], "sites_fractional": [["Si", 1.0, 0.4992, 0.6326], ["Si", 0.1608, 0.8301, 0.6341], ["Si", 0.0022, 0.0023, 0.6339], ["Si", 0.1688, 0.3386, 0.6315], ["Si", 0.332, 0.6673, 0.632], ["Si", 0.3305, 0.1696, 0.6335], ["Si", 0.5018, 0.5086, 0.6343], ["Si", 0.6689, 0.8342, 0.6306], ["Si", 0.503, 0.9993, 0.6318], ["Si", 0.6622, 0.3292, 0.6308], ["Si", 0.8303, 0.6635, 0.6308], ["Si", 0.8335, 0.1659, 0.6325], ["C", 0.1657, 0.6678, 0.6182], ["C", 0.3326, 0.0006, 0.62], ["C", 0.1663, 0.1683, 0.6182], ["C", 0.3354, 0.5029, 0.6176], ["C", 0.5007, 0.8331, 0.6176], ["C", 0.4973, 0.3369, 0.6191], ["C", 0.6661, 0.6673, 0.6171], ["C", 0.8359, 0.0009, 0.6179], ["C", 0.667, 0.1655, 0.6169], ["C", 0.8314, 0.4972, 0.6176], ["C", 0.9981, 0.8339, 0.6185], ["C", 0.9996, 0.3329, 0.6179], ["Si", 0.1663, 0.667, 0.5745], ["Si", 0.3329, 0.0001, 0.575], ["Si", 0.1666, 0.1667, 0.5744], ["Si", 0.334, 0.5004, 0.5742], ["Si", 0.5, 0.8333, 0.574], ["Si", 0.4989, 0.3342, 0.5747], ["Si", 0.6661, 0.6664, 0.5738], ["Si", 0.8343, 0.0003, 0.5742], ["Si", 0.6669, 0.1664, 0.5738], ["Si", 0.8331, 0.4994, 0.5741], ["Si", 0.9998, 0.8337, 0.5746], ["Si", 0.9997, 0.3331, 0.5743], ["C", 0.1667, 0.5, 0.5598], ["C", 0.3333, 0.8333, 0.5598], ["C", 0.1667, 1.0, 0.5598], ["C", 0.3333, 0.3333, 0.5598], ["C", 0.5, 0.6667, 0.5598], ["C", 0.5, 0.1667, 0.5598], ["C", 0.6667, 0.5, 0.5598], ["C", 0.8333, 0.8333, 0.5598], ["C", 0.6667, 1.0, 0.5598], ["C", 0.8333, 0.3333, 0.5598], ["C", 0.0, 0.6667, 0.5598], ["C", 0.0, 0.1667, 0.5598], ["Si", 0.1667, 0.5, 0.5161], ["Si", 0.3333, 0.8333, 0.5161], ["Si", 0.1667, 1.0, 0.5161], ["Si", 0.3333, 0.3333, 0.5161], ["Si", 0.5, 0.6667, 0.5161], ["Si", 0.5, 0.1667, 0.5161], ["Si", 0.6667, 0.5, 0.5161], ["Si", 0.8333, 0.8333, 0.5161], ["Si", 0.6667, 1.0, 0.5161], ["Si", 0.8333, 0.3333, 0.5161], ["Si", 0.0, 0.6667, 0.5161], ["Si", 0.0, 0.1667, 0.5161], ["C", 0.1667, 0.6667, 0.5015], ["C", 0.3333, 0.0, 0.5015], ["C", 0.1667, 0.1667, 0.5015], ["C", 0.3333, 0.5, 0.5015], ["C", 0.5, 0.8333, 0.5015], ["C", 0.5, 0.3333, 0.5015], ["C", 0.6667, 0.6667, 0.5015], ["C", 0.8333, 0.0, 0.5015], ["C", 0.6667, 0.1667, 0.5015], ["C", 0.8333, 0.5, 0.5015], ["C", 0.0, 0.8333, 0.5015], ["C", 0.0, 0.3333, 0.5015], ["Si", 0.1667, 0.6667, 0.458], ["Si", 0.3333, 0.0, 0.458], ["Si", 0.1667, 0.1667, 0.458], ["Si", 0.3333, 0.5, 0.458], ["Si", 0.5, 0.8333, 0.458], ["Si", 0.5, 0.3333, 0.458], ["Si", 0.6667, 0.6667, 0.458], ["Si", 0.8333, 0.0, 0.458], ["Si", 0.6667, 0.1667, 0.458], ["Si", 0.8333, 0.5, 0.458], ["Si", 0.0, 0.8333, 0.458], ["Si", 0.0, 0.3333, 0.458], ["C", 1.0, 0.5, 0.4436], ["C", 0.1667, 0.8333, 0.4436], ["C", 0.0, 0.0, 0.4436], ["C", 0.1667, 0.3333, 0.4436], ["C", 0.3333, 0.6667, 0.4436], ["C", 0.3333, 0.1667, 0.4436], ["C", 0.5, 0.5, 0.4436], ["C", 0.6667, 0.8333, 0.4436], ["C", 0.5, 1.0, 0.4436], ["C", 0.6667, 0.3333, 0.4436], ["C", 0.8333, 0.6667, 0.4436], ["C", 0.8333, 0.1667, 0.4436], ["Si", 1.0, 0.5, 0.3999], ["Si", 0.1667, 0.8333, 0.3999], ["Si", 0.0, 0.0, 0.3999], ["Si", 0.1667, 0.3333, 0.3999], ["Si", 0.3333, 0.6667, 0.3999], ["Si", 0.3333, 0.1667, 0.3999], ["Si", 0.5, 0.5, 0.3999], ["Si", 0.6667, 0.8333, 0.3999], ["Si", 0.5, 1.0, 0.3999], ["Si", 0.6667, 0.3333, 0.3999], ["Si", 0.8333, 0.6667, 0.3999], ["Si", 0.8333, 0.1667, 0.3999], ["C", 0.1667, 0.6667, 0.3853], ["C", 0.3333, 0.0, 0.3853], ["C", 0.1667, 0.1667, 0.3853], ["C", 0.3333, 0.5, 0.3853], ["C", 0.5, 0.8333, 0.3853], ["C", 0.5, 0.3333, 0.3853], ["C", 0.6667, 0.6667, 0.3853], ["C", 0.8333, 0.0, 0.3853], ["C", 0.6667, 0.1667, 0.3853], ["C", 0.8333, 0.5, 0.3853], ["C", 0.0, 0.8333, 0.3853], ["C", 0.0, 0.3333, 0.3853], ["H", 0.1667, 0.6667, 0.3606], ["H", 0.3333, 0.0, 0.3606], ["H", 0.1667, 0.1667, 0.3606], ["H", 0.3333, 0.5, 0.3606], ["H", 0.5, 0.8333, 0.3606], ["H", 0.5, 0.3333, 0.3606], ["H", 0.6667, 0.6667, 0.3606], ["H", 0.8333, 0.0, 0.3606], ["H", 0.6667, 0.1667, 0.3606], ["H", 0.8333, 0.5, 0.3606], ["H", 0.0, 0.8333, 0.3606], ["H", 0.0, 0.3333, 0.3606], ["Si", 0.9989, 0.5014, 0.0003], ["Si", 0.167, 0.8366, 0.9989], ["Si", 0.9977, 0.0012, 0.9995], ["Si", 0.1609, 0.3299, 0.0012], ["Si", 0.3313, 0.6665, 0.0008], ["Si", 0.3353, 0.1678, 0.9976], ["Si", 0.4953, 0.4982, 0.0011], ["Si", 0.6662, 0.8334, 0.9987], ["Si", 0.4972, 0.9986, 0.9991], ["Si", 0.6691, 0.342, 1.0], ["Si", 0.8349, 0.6692, 0.9998], ["Si", 0.8297, 0.1707, 0.9993], ["C", 0.166, 0.6693, 0.014], ["C", 0.3325, 0.0007, 0.0137], ["C", 0.1665, 0.1653, 0.0136], ["C", 0.3296, 0.4989, 0.015], ["C", 0.5001, 0.8334, 0.0138], ["C", 0.4985, 0.3343, 0.0143], ["C", 0.6657, 0.6663, 0.0136], ["C", 0.8312, 0.002, 0.0135], ["C", 0.663, 0.1689, 0.0136], ["C", 0.8352, 0.5048, 0.0149], ["C", 0.9998, 0.8353, 0.0139], ["C", 0.997, 0.3339, 0.0147], ["Si", 0.1666, 0.6675, 0.0579], ["Si", 0.3332, 0.0003, 0.0576], ["Si", 0.1669, 0.166, 0.0577], ["Si", 0.3327, 0.4997, 0.0584], ["Si", 0.5004, 0.8337, 0.0578], ["Si", 0.4994, 0.333, 0.0579], ["Si", 0.6668, 0.6667, 0.0578], ["Si", 0.8329, 0.0004, 0.0576], ["Si", 0.6657, 0.1669, 0.0576], ["Si", 0.8336, 0.501, 0.0583], ["Si", 0.0002, 0.8337, 0.0578], ["Si", 0.9991, 0.3332, 0.0582], ["C", 0.1667, 0.5, 0.0725], ["C", 0.3333, 0.8333, 0.0725], ["C", 0.1667, 1.0, 0.0725], ["C", 0.3333, 0.3333, 0.0725], ["C", 0.5, 0.6667, 0.0725], ["C", 0.5, 0.1667, 0.0725], ["C", 0.6667, 0.5, 0.0725], ["C", 0.8333, 0.8333, 0.0725], ["C", 0.6667, 1.0, 0.0725], ["C", 0.8333, 0.3333, 0.0725], ["C", 0.0, 0.6667, 0.0725], ["C", 0.0, 0.1667, 0.0725], ["Si", 0.1667, 0.5, 0.1162], ["Si", 0.3333, 0.8333, 0.1162], ["Si", 0.1667, 1.0, 0.1162], ["Si", 0.3333, 0.3333, 0.1162], ["Si", 0.5, 0.6667, 0.1162], ["Si", 0.5, 0.1667, 0.1162], ["Si", 0.6667, 0.5, 0.1162], ["Si", 0.8333, 0.8333, 0.1162], ["Si", 0.6667, 1.0, 0.1162], ["Si", 0.8333, 0.3333, 0.1162], ["Si", 0.0, 0.6667, 0.1162], ["Si", 0.0, 0.1667, 0.1162], ["C", 0.1667, 0.6667, 0.1307], ["C", 0.3333, 0.0, 0.1307], ["C", 0.1667, 0.1667, 0.1307], ["C", 0.3333, 0.5, 0.1307], ["C", 0.5, 0.8333, 0.1307], ["C", 0.5, 0.3333, 0.1307], ["C", 0.6667, 0.6667, 0.1307], ["C", 0.8333, 0.0, 0.1307], ["C", 0.6667, 0.1667, 0.1307], ["C", 0.8333, 0.5, 0.1307], ["C", 0.0, 0.8333, 0.1307], ["C", 0.0, 0.3333, 0.1307], ["Si", 0.1667, 0.6667, 0.1743], ["Si", 0.3333, 0.0, 0.1743], ["Si", 0.1667, 0.1667, 0.1743], ["Si", 0.3333, 0.5, 0.1743], ["Si", 0.5, 0.8333, 0.1743], ["Si", 0.5, 0.3333, 0.1743], ["Si", 0.6667, 0.6667, 0.1743], ["Si", 0.8333, 0.0, 0.1743], ["Si", 0.6667, 0.1667, 0.1743], ["Si", 0.8333, 0.5, 0.1743], ["Si", 0.0, 0.8333, 0.1743], ["Si", 0.0, 0.3333, 0.1743], ["C", 1.0, 0.5, 0.1887], ["C", 0.1667, 0.8333, 0.1887], ["C", 0.0, 0.0, 0.1887], ["C", 0.1667, 0.3333, 0.1887], ["C", 0.3333, 0.6667, 0.1887], ["C", 0.3333, 0.1667, 0.1887], ["C", 0.5, 0.5, 0.1887], ["C", 0.6667, 0.8333, 0.1887], ["C", 0.5, 1.0, 0.1887], ["C", 0.6667, 0.3333, 0.1887], ["C", 0.8333, 0.6667, 0.1887], ["C", 0.8333, 0.1667, 0.1887], ["Si", 1.0, 0.5, 0.2324], ["Si", 0.1667, 0.8333, 0.2324], ["Si", 0.0, 0.0, 0.2324], ["Si", 0.1667, 0.3333, 0.2324], ["Si", 0.3333, 0.6667, 0.2324], ["Si", 0.3333, 0.1667, 0.2324], ["Si", 0.5, 0.5, 0.2324], ["Si", 0.6667, 0.8333, 0.2324], ["Si", 0.5, 1.0, 0.2324], ["Si", 0.6667, 0.3333, 0.2324], ["Si", 0.8333, 0.6667, 0.2324], ["Si", 0.8333, 0.1667, 0.2324], ["C", 0.1667, 0.6667, 0.2469], ["C", 0.3333, 0.0, 0.2469], ["C", 0.1667, 0.1667, 0.2469], ["C", 0.3333, 0.5, 0.2469], ["C", 0.5, 0.8333, 0.2469], ["C", 0.5, 0.3333, 0.2469], ["C", 0.6667, 0.6667, 0.2469], ["C", 0.8333, 0.0, 0.2469], ["C", 0.6667, 0.1667, 0.2469], ["C", 0.8333, 0.5, 0.2469], ["C", 0.0, 0.8333, 0.2469], ["C", 0.0, 0.3333, 0.2469], ["H", 0.1667, 0.6667, 0.2716], ["H", 0.3333, 0.0, 0.2716], ["H", 0.1667, 0.1667, 0.2716], ["H", 0.3333, 0.5, 0.2716], ["H", 0.5, 0.8333, 0.2716], ["H", 0.5, 0.3333, 0.2716], ["H", 0.6667, 0.6667, 0.2716], ["H", 0.8333, 0.0, 0.2716], ["H", 0.6667, 0.1667, 0.2716], ["H", 0.8333, 0.5, 0.2716], ["H", 0.0, 0.8333, 0.2716], ["H", 0.0, 0.3333, 0.2716], ["O", 0.3497, 0.2284, 0.7841], ["O", 0.0023, 0.2221, 0.7286], ["La", 0.3315, 0.0319, 0.8176], ["Hf", 0.9433, 0.05, 0.7628], ["O", 0.1574, 0.7823, 0.8226], ["O", 0.8156, 0.8075, 0.9082], ["Hf", 0.2562, 0.1787, 0.8806], ["O", 0.5458, 0.3099, 0.7261], ["La", 0.476, 0.5761, 0.865], ["O", 0.839, 0.6809, 0.9606], ["O", 0.0378, 0.7083, 0.9056], ["O", 0.4851, 0.6597, 0.9138], ["O", 0.8832, 0.7041, 0.7244], ["O", 0.0806, 0.0095, 0.8989], ["La", 0.3565, 0.8108, 0.9204], ["La", 0.9625, 0.3047, 0.8428], ["Hf", 0.6569, 0.6422, 0.9333], ["O", 0.0999, 0.5201, 0.7959], ["La", 0.6744, 0.2085, 0.7757], ["O", 0.4956, 0.8105, 0.7226], ["O", 0.576, 0.1015, 0.8322], ["Hf", 0.3429, 0.8299, 0.7487], ["La", 0.6814, 0.4039, 0.8537], ["O", 0.8081, 0.6356, 0.8369], ["O", 0.9939, 0.4932, 0.6697], ["O", 0.2369, 0.5897, 0.7348], ["O", 0.0756, 0.2497, 0.7883], ["O", 0.6431, 0.3072, 0.6684], ["Hf", 0.7275, 0.7196, 0.7011], ["Hf", 0.2996, 0.4775, 0.9367], ["O", 0.1508, 0.124, 0.839], ["O", 0.4889, 0.9879, 0.9611], ["Hf", 0.1435, 0.1997, 0.7009], ["O", 0.5211, 0.0029, 0.6699], ["Hf", 0.6066, 0.9617, 0.8562], ["O", 0.8562, 0.3699, 0.8865], ["O", 0.9938, 0.5019, 0.9628], ["Hf", 0.273, 0.323, 0.8126], ["O", 0.9903, 0.9929, 0.9613], ["Hf", 0.0134, 0.8536, 0.932], ["O", 0.829, 0.0648, 0.8634], ["Hf", 0.4846, 0.4048, 0.7572], ["La", 0.6241, 0.7707, 0.7809], ["O", 0.1375, 0.8204, 0.6714], ["O", 0.6508, 0.1398, 0.7218], ["Hf", 0.0969, 0.861, 0.714], ["O", 0.6258, 0.5037, 0.8992], ["O", 0.129, 0.7641, 0.7507], ["La", 0.8995, 0.876, 0.8497], ["O", 0.79, 0.9118, 0.7262], ["O", 0.6446, 0.8042, 0.8367], ["Hf", 0.0879, 0.412, 0.7563], ["La", 0.9245, 0.6189, 0.7887], ["O", 0.3255, 0.6574, 0.9628], ["O", 0.6773, 0.8369, 0.6693], ["O", 0.2984, 0.3608, 0.9008], ["O", 0.3992, 0.7631, 0.7901], ["O", 0.8129, 0.649, 0.6684], ["O", 0.4174, 0.3367, 0.8461], ["La", 0.8175, 0.0309, 0.9252], ["O", 0.0177, 0.0168, 0.6721], ["O", 0.3344, 0.6641, 0.6694], ["O", 0.3231, 0.9654, 0.7171], ["O", 0.2337, 0.4677, 0.8409], ["O", 0.0982, 0.0344, 0.733], ["O", 0.6794, 0.3667, 0.9629], ["O", 0.4324, 0.0129, 0.774], ["O", 0.6706, 0.8258, 0.9606], ["O", 0.3251, 0.1728, 0.6726], ["O", 0.6704, 0.4617, 0.7785], ["O", 0.5685, 0.6071, 0.7321], ["O", 0.9053, 0.4114, 0.7512], ["O", 0.8994, 0.8817, 0.7905], ["Hf", 0.9867, 0.5134, 0.9183], ["O", 0.1623, 0.8403, 0.9604], ["La", 0.8273, 0.4515, 0.7034], ["O", 0.8237, 0.1762, 0.9617], ["O", 0.3518, 0.1708, 0.9602], ["O", 0.3952, 0.7787, 0.8602], ["Hf", 0.6853, 0.9989, 0.6998], ["Hf", 0.2582, 0.6687, 0.8231], ["O", 0.1569, 0.3279, 0.9635], ["O", 0.1779, 0.5393, 0.9097], ["O", 0.4231, 0.5081, 0.7913], ["Hf", 0.4808, 0.1463, 0.6973], ["O", 0.3892, 0.1067, 0.8846], ["O", 0.5903, 0.992, 0.9011], ["O", 0.8262, 0.3709, 0.818], ["O", 0.8232, 0.1493, 0.6701], ["Hf", 0.382, 0.5829, 0.705], ["O", 0.762, 0.0416, 0.7783], ["La", 0.5422, 0.1925, 0.9306], ["O", 0.4843, 0.5011, 0.9624], ["O", 0.5136, 0.5406, 0.6725], ["O", 0.1798, 0.3493, 0.6693], ["O", 0.301, 0.3742, 0.7263]]}, "structure_after_r2scan": {"lattice_angstrom": [[9.228, 5.328, 0.0], [-9.228, 5.328, 0.0], [0.0, 0.0, 43.345]], "sites_fractional": [["Si", 0.0003, 0.4978, 0.6326], ["Si", 0.1616, 0.8288, 0.6342], ["Si", 0.0023, 0.0011, 0.6336], ["Si", 0.1695, 0.3374, 0.6317], ["Si", 0.3321, 0.6654, 0.6323], ["Si", 0.3314, 0.1675, 0.6335], ["Si", 0.5018, 0.5058, 0.6338], ["Si", 0.6696, 0.8321, 0.6306], ["Si", 0.5039, 0.9975, 0.6317], ["Si", 0.663, 0.328, 0.6309], ["Si", 0.8308, 0.6622, 0.6309], ["Si", 0.8342, 0.1646, 0.6322], ["C", 0.1661, 0.6665, 0.6183], ["C", 0.3333, 0.999, 0.6201], ["C", 0.1673, 0.1675, 0.6183], ["C", 0.3352, 0.5014, 0.6175], ["C", 0.501, 0.8313, 0.6178], ["C", 0.498, 0.3348, 0.619], ["C", 0.6669, 0.6659, 0.617], ["C", 0.8358, 0.9995, 0.6178], ["C", 0.6676, 0.1646, 0.617], ["C", 0.8319, 0.4961, 0.6177], ["C", 0.9987, 0.8326, 0.6185], ["C", 0.0005, 0.3319, 0.618], ["Si", 0.1664, 0.6666, 0.5746], ["Si", 0.3331, 0.9997, 0.5751], ["Si", 0.1668, 0.1667, 0.5745], ["Si", 0.3339, 0.5002, 0.5742], ["Si", 0.5001, 0.8329, 0.5741], ["Si", 0.499, 0.3338, 0.5747], ["Si", 0.6663, 0.6662, 0.5738], ["Si", 0.8342, 0.9999, 0.5742], ["Si", 0.6671, 0.1662, 0.5739], ["Si", 0.8331, 0.4991, 0.5742], ["Si", 0.9997, 0.8334, 0.5746], ["Si", 0.9999, 0.3329, 0.5744], ["C", 0.1667, 0.5, 0.5598], ["C", 0.3333, 0.8333, 0.5598], ["C", 0.1667, 1.0, 0.5598], ["C", 0.3333, 0.3333, 0.5598], ["C", 0.5, 0.6667, 0.5598], ["C", 0.5, 0.1667, 0.5598], ["C", 0.6667, 0.5, 0.5598], ["C", 0.8333, 0.8333, 0.5598], ["C", 0.6667, 1.0, 0.5598], ["C", 0.8333, 0.3333, 0.5598], ["C", 0.0, 0.6667, 0.5598], ["C", 0.0, 0.1667, 0.5598], ["Si", 0.1667, 0.5, 0.5161], ["Si", 0.3333, 0.8333, 0.5161], ["Si", 0.1667, 1.0, 0.5161], ["Si", 0.3333, 0.3333, 0.5161], ["Si", 0.5, 0.6667, 0.5161], ["Si", 0.5, 0.1667, 0.5161], ["Si", 0.6667, 0.5, 0.5161], ["Si", 0.8333, 0.8333, 0.5161], ["Si", 0.6667, 1.0, 0.5161], ["Si", 0.8333, 0.3333, 0.5161], ["Si", 0.0, 0.6667, 0.5161], ["Si", 0.0, 0.1667, 0.5161], ["C", 0.1667, 0.6667, 0.5015], ["C", 0.3333, 0.0, 0.5015], ["C", 0.1667, 0.1667, 0.5015], ["C", 0.3333, 0.5, 0.5015], ["C", 0.5, 0.8333, 0.5015], ["C", 0.5, 0.3333, 0.5015], ["C", 0.6667, 0.6667, 0.5015], ["C", 0.8333, 0.0, 0.5015], ["C", 0.6667, 0.1667, 0.5015], ["C", 0.8333, 0.5, 0.5015], ["C", 0.0, 0.8333, 0.5015], ["C", 0.0, 0.3333, 0.5015], ["Si", 0.1667, 0.6667, 0.458], ["Si", 0.3333, 0.0, 0.458], ["Si", 0.1667, 0.1667, 0.458], ["Si", 0.3333, 0.5, 0.458], ["Si", 0.5, 0.8333, 0.458], ["Si", 0.5, 0.3333, 0.458], ["Si", 0.6667, 0.6667, 0.458], ["Si", 0.8333, 0.0, 0.458], ["Si", 0.6667, 0.1667, 0.458], ["Si", 0.8333, 0.5, 0.458], ["Si", 0.0, 0.8333, 0.458], ["Si", 0.0, 0.3333, 0.458], ["C", 1.0, 0.5, 0.4436], ["C", 0.1667, 0.8333, 0.4436], ["C", 0.0, 0.0, 0.4436], ["C", 0.1667, 0.3333, 0.4436], ["C", 0.3333, 0.6667, 0.4436], ["C", 0.3333, 0.1667, 0.4436], ["C", 0.5, 0.5, 0.4436], ["C", 0.6667, 0.8333, 0.4436], ["C", 0.5, 1.0, 0.4436], ["C", 0.6667, 0.3333, 0.4436], ["C", 0.8333, 0.6667, 0.4436], ["C", 0.8333, 0.1667, 0.4436], ["Si", 1.0, 0.5, 0.3999], ["Si", 0.1667, 0.8333, 0.3999], ["Si", 0.0, 0.0, 0.3999], ["Si", 0.1667, 0.3333, 0.3999], ["Si", 0.3333, 0.6667, 0.3999], ["Si", 0.3333, 0.1667, 0.3999], ["Si", 0.5, 0.5, 0.3999], ["Si", 0.6667, 0.8333, 0.3999], ["Si", 0.5, 1.0, 0.3999], ["Si", 0.6667, 0.3333, 0.3999], ["Si", 0.8333, 0.6667, 0.3999], ["Si", 0.8333, 0.1667, 0.3999], ["C", 0.1667, 0.6667, 0.3853], ["C", 0.3333, 0.0, 0.3853], ["C", 0.1667, 0.1667, 0.3853], ["C", 0.3333, 0.5, 0.3853], ["C", 0.5, 0.8333, 0.3853], ["C", 0.5, 0.3333, 0.3853], ["C", 0.6667, 0.6667, 0.3853], ["C", 0.8333, 0.0, 0.3853], ["C", 0.6667, 0.1667, 0.3853], ["C", 0.8333, 0.5, 0.3853], ["C", 0.0, 0.8333, 0.3853], ["C", 0.0, 0.3333, 0.3853], ["H", 0.1667, 0.6667, 0.3606], ["H", 0.3333, 0.0, 0.3606], ["H", 0.1667, 0.1667, 0.3606], ["H", 0.3333, 0.5, 0.3606], ["H", 0.5, 0.8333, 0.3606], ["H", 0.5, 0.3333, 0.3606], ["H", 0.6667, 0.6667, 0.3606], ["H", 0.8333, 0.0, 0.3606], ["H", 0.6667, 0.1667, 0.3606], ["H", 0.8333, 0.5, 0.3606], ["H", 0.0, 0.8333, 0.3606], ["H", 0.0, 0.3333, 0.3606], ["Si", 0.9997, 0.5004, 0.0002], ["Si", 0.1683, 0.836, 0.9994], ["Si", 0.9992, 0.0007, 0.9998], ["Si", 0.1617, 0.3294, 0.0012], ["Si", 0.3321, 0.6656, 0.0007], ["Si", 0.3371, 0.1675, 0.998], ["Si", 0.4965, 0.4976, 0.0016], ["Si", 0.6674, 0.8325, 0.9987], ["Si", 0.4972, 0.9972, 0.9993], ["Si", 0.6696, 0.3417, 0.0004], ["Si", 0.8364, 0.6684, 0.0003], ["Si", 0.8298, 0.1694, 0.9991], ["C", 0.1668, 0.6683, 0.014], ["C", 0.3334, 0.0002, 0.0141], ["C", 0.1677, 0.1653, 0.0136], ["C", 0.3303, 0.4983, 0.015], ["C", 0.501, 0.8325, 0.0137], ["C", 0.4995, 0.3341, 0.0148], ["C", 0.6669, 0.6659, 0.0138], ["C", 0.8322, 0.0015, 0.0135], ["C", 0.6635, 0.1681, 0.0136], ["C", 0.8365, 0.5039, 0.0151], ["C", 0.0009, 0.8349, 0.0142], ["C", 0.9974, 0.333, 0.0146], ["Si", 0.1666, 0.6672, 0.0579], ["Si", 0.3333, 0.0002, 0.0576], ["Si", 0.1671, 0.166, 0.0576], ["Si", 0.3326, 0.4995, 0.0584], ["Si", 0.5004, 0.8334, 0.0577], ["Si", 0.4995, 0.3329, 0.0581], ["Si", 0.6669, 0.6665, 0.0579], ["Si", 0.8329, 0.0003, 0.0575], ["Si", 0.6657, 0.1667, 0.0575], ["Si", 0.8339, 0.5008, 0.0583], ["Si", 0.0003, 0.8335, 0.0579], ["Si", 0.9991, 0.333, 0.058], ["C", 0.1667, 0.5, 0.0725], ["C", 0.3333, 0.8333, 0.0725], ["C", 0.1667, 1.0, 0.0725], ["C", 0.3333, 0.3333, 0.0725], ["C", 0.5, 0.6667, 0.0725], ["C", 0.5, 0.1667, 0.0725], ["C", 0.6667, 0.5, 0.0725], ["C", 0.8333, 0.8333, 0.0725], ["C", 0.6667, 1.0, 0.0725], ["C", 0.8333, 0.3333, 0.0725], ["C", 0.0, 0.6667, 0.0725], ["C", 0.0, 0.1667, 0.0725], ["Si", 0.1667, 0.5, 0.1162], ["Si", 0.3333, 0.8333, 0.1162], ["Si", 0.1667, 1.0, 0.1162], ["Si", 0.3333, 0.3333, 0.1162], ["Si", 0.5, 0.6667, 0.1162], ["Si", 0.5, 0.1667, 0.1162], ["Si", 0.6667, 0.5, 0.1162], ["Si", 0.8333, 0.8333, 0.1162], ["Si", 0.6667, 1.0, 0.1162], ["Si", 0.8333, 0.3333, 0.1162], ["Si", 0.0, 0.6667, 0.1162], ["Si", 0.0, 0.1667, 0.1162], ["C", 0.1667, 0.6667, 0.1307], ["C", 0.3333, 0.0, 0.1307], ["C", 0.1667, 0.1667, 0.1307], ["C", 0.3333, 0.5, 0.1307], ["C", 0.5, 0.8333, 0.1307], ["C", 0.5, 0.3333, 0.1307], ["C", 0.6667, 0.6667, 0.1307], ["C", 0.8333, 0.0, 0.1307], ["C", 0.6667, 0.1667, 0.1307], ["C", 0.8333, 0.5, 0.1307], ["C", 0.0, 0.8333, 0.1307], ["C", 0.0, 0.3333, 0.1307], ["Si", 0.1667, 0.6667, 0.1743], ["Si", 0.3333, 0.0, 0.1743], ["Si", 0.1667, 0.1667, 0.1743], ["Si", 0.3333, 0.5, 0.1743], ["Si", 0.5, 0.8333, 0.1743], ["Si", 0.5, 0.3333, 0.1743], ["Si", 0.6667, 0.6667, 0.1743], ["Si", 0.8333, 0.0, 0.1743], ["Si", 0.6667, 0.1667, 0.1743], ["Si", 0.8333, 0.5, 0.1743], ["Si", 0.0, 0.8333, 0.1743], ["Si", 0.0, 0.3333, 0.1743], ["C", 1.0, 0.5, 0.1887], ["C", 0.1667, 0.8333, 0.1887], ["C", 0.0, 0.0, 0.1887], ["C", 0.1667, 0.3333, 0.1887], ["C", 0.3333, 0.6667, 0.1887], ["C", 0.3333, 0.1667, 0.1887], ["C", 0.5, 0.5, 0.1887], ["C", 0.6667, 0.8333, 0.1887], ["C", 0.5, 1.0, 0.1887], ["C", 0.6667, 0.3333, 0.1887], ["C", 0.8333, 0.6667, 0.1887], ["C", 0.8333, 0.1667, 0.1887], ["Si", 1.0, 0.5, 0.2324], ["Si", 0.1667, 0.8333, 0.2324], ["Si", 0.0, 0.0, 0.2324], ["Si", 0.1667, 0.3333, 0.2324], ["Si", 0.3333, 0.6667, 0.2324], ["Si", 0.3333, 0.1667, 0.2324], ["Si", 0.5, 0.5, 0.2324], ["Si", 0.6667, 0.8333, 0.2324], ["Si", 0.5, 1.0, 0.2324], ["Si", 0.6667, 0.3333, 0.2324], ["Si", 0.8333, 0.6667, 0.2324], ["Si", 0.8333, 0.1667, 0.2324], ["C", 0.1667, 0.6667, 0.2469], ["C", 0.3333, 0.0, 0.2469], ["C", 0.1667, 0.1667, 0.2469], ["C", 0.3333, 0.5, 0.2469], ["C", 0.5, 0.8333, 0.2469], ["C", 0.5, 0.3333, 0.2469], ["C", 0.6667, 0.6667, 0.2469], ["C", 0.8333, 0.0, 0.2469], ["C", 0.6667, 0.1667, 0.2469], ["C", 0.8333, 0.5, 0.2469], ["C", 0.0, 0.8333, 0.2469], ["C", 0.0, 0.3333, 0.2469], ["H", 0.1667, 0.6667, 0.2716], ["H", 0.3333, 0.0, 0.2716], ["H", 0.1667, 0.1667, 0.2716], ["H", 0.3333, 0.5, 0.2716], ["H", 0.5, 0.8333, 0.2716], ["H", 0.5, 0.3333, 0.2716], ["H", 0.6667, 0.6667, 0.2716], ["H", 0.8333, 0.0, 0.2716], ["H", 0.6667, 0.1667, 0.2716], ["H", 0.8333, 0.5, 0.2716], ["H", 0.0, 0.8333, 0.2716], ["H", 0.0, 0.3333, 0.2716], ["O", 0.3649, 0.2241, 0.7849], ["O", 0.0091, 0.2168, 0.7289], ["La", 0.3393, 0.0215, 0.8189], ["Hf", 0.9511, 0.046, 0.7629], ["O", 0.1657, 0.7745, 0.8227], ["O", 0.8193, 0.8011, 0.9084], ["Hf", 0.2619, 0.1711, 0.8815], ["O", 0.5527, 0.3013, 0.7274], ["La", 0.482, 0.5698, 0.8656], ["O", 0.8427, 0.6799, 0.9612], ["O", 0.05, 0.7099, 0.9063], ["O", 0.4907, 0.6542, 0.9139], ["O", 0.8902, 0.7027, 0.7246], ["O", 0.0821, 0.0087, 0.9], ["La", 0.3627, 0.8095, 0.9205], ["La", 0.9697, 0.2996, 0.842], ["Hf", 0.6613, 0.6366, 0.9339], ["O", 0.1052, 0.5102, 0.7963], ["La", 0.6778, 0.2039, 0.7753], ["O", 0.5022, 0.8045, 0.722], ["O", 0.585, 0.0982, 0.8333], ["Hf", 0.3513, 0.8236, 0.7483], ["La", 0.6909, 0.3996, 0.8544], ["O", 0.8168, 0.6303, 0.8376], ["O", 0.9947, 0.4913, 0.6699], ["O", 0.2436, 0.5825, 0.735], ["O", 0.0862, 0.2423, 0.7886], ["O", 0.6445, 0.3056, 0.6686], ["Hf", 0.7354, 0.7212, 0.7016], ["Hf", 0.3047, 0.474, 0.9369], ["O", 0.1623, 0.1125, 0.8392], ["O", 0.4885, 0.9856, 0.9613], ["Hf", 0.1487, 0.1949, 0.7003], ["O", 0.5238, 0.0006, 0.6699], ["Hf", 0.6162, 0.9569, 0.8565], ["O", 0.8662, 0.3676, 0.8865], ["O", 0.9953, 0.5005, 0.9626], ["Hf", 0.2834, 0.3144, 0.813], ["O", 0.9934, 0.991, 0.9616], ["Hf", 0.0169, 0.8503, 0.9327], ["O", 0.8396, 0.0618, 0.8632], ["Hf", 0.4913, 0.4013, 0.7572], ["La", 0.6346, 0.7659, 0.7811], ["O", 0.1409, 0.8199, 0.6715], ["O", 0.6537, 0.133, 0.7219], ["Hf", 0.1054, 0.8569, 0.7146], ["O", 0.6311, 0.495, 0.9005], ["O", 0.1372, 0.7573, 0.7508], ["La", 0.9085, 0.8704, 0.8502], ["O", 0.7957, 0.9108, 0.7265], ["O", 0.654, 0.7977, 0.8373], ["Hf", 0.0948, 0.4058, 0.7564], ["La", 0.9316, 0.6139, 0.7886], ["O", 0.328, 0.6553, 0.9627], ["O", 0.6796, 0.8328, 0.6693], ["O", 0.3018, 0.3527, 0.9018], ["O", 0.406, 0.7531, 0.7897], ["O", 0.8138, 0.6464, 0.6686], ["O", 0.4256, 0.3291, 0.8474], ["La", 0.8262, 0.0283, 0.9257], ["O", 0.0172, 0.0152, 0.6718], ["O", 0.3344, 0.6609, 0.6696], ["O", 0.3303, 0.9611, 0.7175], ["O", 0.2415, 0.4595, 0.841], ["O", 0.1055, 0.0301, 0.7329], ["O", 0.68, 0.3684, 0.9633], ["O", 0.4404, 0.0029, 0.7748], ["O", 0.6744, 0.824, 0.9606], ["O", 0.3273, 0.1685, 0.6728], ["O", 0.6806, 0.4668, 0.7777], ["O", 0.5753, 0.6025, 0.7318], ["O", 0.9128, 0.4061, 0.7507], ["O", 0.9055, 0.8753, 0.7902], ["Hf", 0.9952, 0.5129, 0.9183], ["O", 0.1651, 0.8401, 0.9611], ["La", 0.8306, 0.4505, 0.7036], ["O", 0.8221, 0.1726, 0.9614], ["O", 0.3575, 0.1717, 0.9607], ["O", 0.404, 0.7747, 0.8593], ["Hf", 0.6895, 0.996, 0.6991], ["Hf", 0.2659, 0.6606, 0.8227], ["O", 0.1582, 0.3277, 0.9634], ["O", 0.1845, 0.5368, 0.9096], ["O", 0.4299, 0.501, 0.7919], ["Hf", 0.4845, 0.1428, 0.6972], ["O", 0.3886, 0.0924, 0.8867], ["O", 0.5997, 0.9856, 0.9013], ["O", 0.8321, 0.3671, 0.8177], ["O", 0.8258, 0.1481, 0.6699], ["Hf", 0.3856, 0.576, 0.7039], ["O", 0.772, 0.0407, 0.7791], ["La", 0.5487, 0.1926, 0.9316], ["O", 0.4872, 0.5001, 0.963], ["O", 0.5116, 0.5338, 0.6719], ["O", 0.1824, 0.347, 0.6697], ["O", 0.3085, 0.3678, 0.7263]]}, "definitions": "The barrier for holes is the channel's valence edge less the insulator's, and that for electrons is the insulator's conduction edge less the channel's. By our own rule, the glass's valence edge passes over one filled level for every 20 anions, which in oxides usually puts it 0.2 to 0.7 eV under the highest, and with nitrogen can put it further. Its conduction edge passes over up to as many empty levels that are spread over fewer than ten atoms.", "run_times": ["r²SCAN and HSE06 on the channel's crystal (8 atoms): 8 s on 16 vCPUs (Intel Xeon).", "melt, quench and vibrations of the glass with PET-MAD, 6 runs (98 atoms): 1,473 to 1,861 s each on 4 vCPUs (AMD EPYC).", "r²SCAN relaxation of the glass in the DFT code, 6 runs (98 atoms): 194 to 507 s each on 16 vCPUs (AMD EPYC, Intel Xeon).", "levels of the glass in the DFT code, once with HSE06 and twice with dielectric-dependent PBE0, 6 runs (98 atoms): 481 to 1,260 s each on 16 vCPUs (AMD EPYC, Intel Xeon).", "melt and quench of the insulator on the channel with PET-MAD, 10 runs (264 atoms): 728 to 1,392 s each on 16 vCPUs (AMD EPYC, Intel Xeon).", "r²SCAN relaxation of the stack in the DFT code, 10 runs (360 atoms): 222 to 858 s each on 16 vCPUs (AMD EPYC, Intel Xeon)."]}